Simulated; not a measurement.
{"formula": "LiBaCeTe3", "space_group": "Cmcm", "property": "altermagnetism and spin splitting", "method": {"name": "r²SCAN+rVV10", "program": "dft", "known_error": "Its classing of a given order agreed with a second analysis for all 137 antiferromagnets in our tests, so it is as sure as the calculated order and structure."}, "notes": ["The values leave out spin–orbit coupling.", "The remaining notes are on the crystal's structure and ground state.", "r²SCAN leaves the 4f electron of trivalent Ce at the Fermi level, which can make an insulator a metal. A partly filled 4f shell has several states in r²SCAN, and a calculation can end in one that is up to 0.1 eV per atom above the lowest.", "Beside the open 4f shell of trivalent Ce, Eu or Yb, the gap in r²SCAN+rVV10 usually opens at the 4f levels, and was 4 to 8 times too narrow in our tests on five oxides.", "r²SCAN+rVV10 can choose the wrong magnetic order, or give one to a crystal that really has none."], "caution": "Some of these results are doubtful; see the notes after them.", "values": {"is_altermagnet": false, "largest_spin_moment_within_a_sphere_μB": 1.04, "best_other_order_less_best_altermagnet_meV_per_magnetic_atom": -0.7}, "structure": {"cell": {"a": 4.629, "b": 14.901, "c": 11.8}, "sites": [["Li", "4c", 0, 0.4724, 0.25], ["Ba", "4c", 0, 0.75, 0.25], ["Ce", "4a", 0, 0, 0], ["Te", "4c", 0, 0.0757, 0.25], ["Te", "8f", 0, 0.3604, 0.0641]], "relaxed_in": "r²SCAN+rVV10", "starting_structure": "a calculated one from the Open Quantum Materials Database"}, "ground_state": {"method": "r²SCAN+rVV10", "program": "dft", "energy_above_hull_meV_per_atom": 0, "magnetic_order": "antiferromagnetic"}, "notes_on_the_results": {"notes": ["In the calculated order, spins are opposed in all of the Ce–Ce pairs at 4.63 Å and in all at 5.90 Å. The real crystal's pattern can be another.", "It isn't an altermagnet, since a translation takes one spin's atoms to the other's, which makes the two spins' bands the same at every k-point. Of the orders that were searched, the best altermagnet lies within 1 meV per Ce of it, which is too close to rank. That compares the best order of each sort on the structure and k-points of the search's rougher runs, and so leaves out what each gains by relaxing."]}}